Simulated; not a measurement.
{"formula": "NiS3O9", "space_group": "Cc", "property": "dielectric response", "method": {"name": "r²SCAN+U (U = 2.4 eV on Ni) finite displacements for the vibrations and the Born charges, by forces and Berry phases, and HSE06 perturbation theory for the electronic permittivity, at 0 K, in its magnetic order", "program": "dft", "known_error": "In our tests of this method on magnetic insulators in which HSE06 gave a value, most of them with a U, the electronic permittivity was typically 5% from the measured one (12 crystals, whose mean errors reached 10%), and the static one typically 7% (15, many measured at room temperature, whose mean errors reached 21%)."}, "notes": ["Perturbation theory here doesn't take r²SCAN with spin, so the electronic permittivity is HSE06's, on the same structure.", "The indices and the reflectance, at normal incidence, hold well below the gap and above the vibrations, and the polarisability is by Clausius and Mossotti's relation. A single permittivity is a mean over directions, and the single index and the reflectance follow from the mean electronic permittivity. The principal indices are listed lowest first, and the birefringence is their spread.", "Tensors have x along a and y in the plane of a and b, and a Born tensor is that of the atom at its site's listed position, with a row for each direction of the field. An element's sites are numbered in the structure's order.", "The listed frequencies are harmonic, at Γ and transverse, with each degenerate set given once. Stability away from Γ wasn't calculated.", "The static permittivity is for a cell that keeps its shape, so it leaves out any part from a piezoelectric strain.", "The remaining notes are on the crystal's structure and ground state.", "In our tests on oxides of divalent Mn or Ni, the gap in r²SCAN with a U was mostly too narrow, by up to 1.8 eV.", "r²SCAN+U can choose the wrong magnetic order, or give one to a crystal that really has none."], "caution": "The crystal's structure or ground state is in some doubt; see the notes after the results.", "values": {"static_permittivity": 5.16, "electronic_permittivity": 2.54, "ionic_permittivity": 2.62, "refractive_index": 1.59, "principal_refractive_indices": [1.552, 1.582, 1.649], "birefringence": 0.097, "reflectance_below_the_gap": 0.053, "electronic_polarisability_Å3_per_formula_unit": 14.7, "static_permittivity_tensor": [[5.06, 0, 0.49], [0, 5.24, 0], [0.49, 0, 5.18]], "electronic_permittivity_tensor": [[2.51, 0, 0.14], [0, 2.5, 0], [0.14, 0, 2.62]], "born_charges_e": [{"site": "Ni", "mean": 2.44, "tensor": [[2.51, 0.28, -0.08], [0.35, 2.16, 0.29], [0.33, -0.01, 2.65]]}, {"site": "S1", "mean": 3.79, "tensor": [[3.78, -0.18, -0.4], [0.8, 3.85, 0.19], [0.15, -0.71, 3.74]]}, {"site": "S2", "mean": 2.16, "tensor": [[2.09, -0.14, 0.88], [-0.42, 1.74, -0.04], [0.34, 0.15, 2.64]]}, {"site": "S3", "mean": 3.59, "tensor": [[3.69, -0.49, 0.49], [-0.49, 3.17, 0.24], [-0.19, 0.14, 3.9]]}, {"site": "O1", "mean": -1.32, "tensor": [[-0.95, 0.24, 0.11], [0.26, -1.87, -0.44], [0.03, -0.32, -1.16]]}, {"site": "O2", "mean": -1.43, "tensor": [[-2.18, -0.28, 0.81], [-0.6, -0.93, 0.2], [0.54, 0.2, -1.17]]}, {"site": "O3", "mean": -1.61, "tensor": [[-0.94, 0.28, 0.1], [0.47, -2.38, -0.68], [0.11, -1.03, -1.51]]}, {"site": "O4", "mean": -0.96, "tensor": [[-0.66, 0.18, -0.46], [-0.06, -0.54, 0.19], [0.09, 0.53, -1.67]]}, {"site": "O5", "mean": -1.63, "tensor": [[-1.44, -0.17, -0.99], [-0.19, -1.07, -0.44], [-0.93, -0.42, -2.39]]}, {"site": "O6", "mean": -1.09, "tensor": [[-1.06, -0.27, -0.05], [-0.32, -1.32, -0.06], [0.06, -0.02, -0.9]]}, {"site": "O7", "mean": -1.0, "tensor": [[-1.49, -0.45, -0.63], [-0.24, -0.4, 0.01], [-0.9, -0.29, -1.12]]}, {"site": "O8", "mean": -1.47, "tensor": [[-0.93, -0.19, 0.12], [-0.2, -1.41, 0.85], [0.23, 1.1, -2.07]]}, {"site": "O9", "mean": -1.46, "tensor": [[-2.42, 0.51, 0.1], [0.72, -1.01, -0.16], [0.13, -0.17, -0.94]]}], "infrared_active_frequencies_cm-1": [41, 61, 69, 79, 85, 93, 97, 108, 112, 114, 117, 131, 133, 137, 149, 156, 158, 165, 166, 176, 183, 191, 194, 196, 208, 233, 239, 252, 257, 263, 266, 271, 286, 302, 313, 324, 331, 366, 373, 437, 438, 501, 507, 533, 533, 537, 547, 551, 553, 566, 569, 585, 593, 652, 653, 704, 714, 755, 761, 1056, 1057, 1107, 1120, 1132, 1139, 1166, 1199, 1215, 1239, 1265, 1296, 1316, 1321, 1343, 1345], "permittivity_that_each_adds": [0.12, 0.02, 0.12, 0.02, 0.05, 0.04, 0.05, 0.02, 0.01, 0.07, 0.06, 0.0, 0.01, 0.02, 0.12, 0.02, 0.05, 0.03, 0.04, 0.01, 0.04, 0.03, 0.04, 0.03, 0.06, 0.07, 0.05, 0.16, 0.01, 0.12, 0.11, 0.15, 0.05, 0.0, 0.0, 0.02, 0.0, 0.0, 0.0, 0.0, 0.01, 0.01, 0.02, 0.04, 0.16, 0.01, 0.01, 0.0, 0.01, 0.03, 0.0, 0.01, 0.0, 0.0, 0.0, 0.04, 0.02, 0.09, 0.0, 0.02, 0.0, 0.01, 0.0, 0.02, 0.0, 0.02, 0.04, 0.07, 0.01, 0.04, 0.01, 0.01, 0.0, 0.01, 0.03], "other_optical_frequencies_cm-1": [], "highest_polar_longitudinal_frequency_cm-1": 1380}, "structure": {"cell": {"a": 13.49, "b": 7.14, "c": 9.301, "beta": 126.18}, "sites": [["Ni", "4a", 0, 0.2507, 0], ["S", "4a", 0.1162, 0.435, 0.81], ["S", "4a", 0.2242, -0.034, 0.8054], ["S", "4a", 0.3537, 0.4674, 0.6361], ["O", "4a", 0.0817, 0.2849, 0.6876], ["O", "4a", 0.061, 0.4341, 0.9056], ["O", "4a", 0.1088, 0.3771, 0.2413], ["O", "4a", 0.1651, 0.0857, 0.1205], ["O", "4a", 0.2625, 0.4004, 0.9569], ["O", "4a", 0.2843, 0.3096, 0.6241], ["O", "4a", 0.3558, 0.0635, 0.4207], ["O", "4a", 0.3892, 0.4, 0.277], ["O", "4a", 0.4547, 0.4273, 0.6246]], "relaxed_in": "r²SCAN+U (U = 2.4 eV on Ni)", "starting_structure": "a calculated one from the Alexandria database"}, "ground_state": {"method": "r²SCAN+U", "program": "dft", "energy_above_hull_meV_per_atom": 43, "magnetic_order": "antiferromagnetic"}, "notes_on_the_results": {"notes": ["Of the 2.62 that the ions add to the mean permittivity, 0.16 comes from the vibration at 533 cm⁻¹ (kinetic energy 54% O and 43% S). The lowest vibration that adds 0.1 or more is at 41 cm⁻¹ (69% O and 31% S), and adds 0.12. The polar vibrations' mean frequency, weighted by what each adds and taken over inverse squares, is 126 cm⁻¹.", "The lowest optical vibration's kinetic energy is 69% O and 31% S, and the highest one's 55% O and 45% S.", "For comparison, the crystal was relaxed again and calculated wholly in PBEsol, with a U of 6.2 eV on Ni. Its volume there is 0.2% larger. Its gap on the k-mesh is then 2.21 eV. That gives a mean electronic permittivity of 2.89 and a static one of 5.99, with the lowest vibration at 47 cm⁻¹. That relaxation, and any run in PBEsol with phonons or Berry phases, count in this record's times, but not in its values.", "The remaining notes are on the crystal's structure and ground state.", "The crystal's relaxation moved far from the starting structure."]}, "run_times": {"this_property": ["r²SCAN+U finite-difference Γ-point phonons with their ground state (26 atoms, 45 k-points, spin-polarised): 35 min on 16 vCPUs (AMD EPYC).", "r²SCAN+U single point with Berry-phase polarisation, 79 runs (26 atoms, 4×4×4 k-mesh, spin-polarised): 24 to 47 s each on 16 vCPUs (AMD EPYC), summing to 44 min.", "HSE06 single point (26 atoms, 16 k-points, spin-polarised): 82 s on 16 vCPUs (AMD EPYC).", "HSE06 DFPT permittivity and Born charges with their ground state (26 atoms, 16 k-points, further k-points of its own for the field's response, spin-polarised): 8.1 min on 32 vCPUs (AMD EPYC).", "PBEsol+U single point, 2 runs (26 atoms, spin-polarised): 12 s (36 k-points) and 40 s (120 k-points) on 16 vCPUs (AMD EPYC).", "PBEsol+U relaxation (26 atoms, 36 k-points, spin-polarised, 11 steps): 47 s on 16 vCPUs (AMD EPYC).", "PBEsol+U single point with band energies, 2 runs (26 atoms, 120 k-points, spin-polarised): 72 s (bands at 108 k-points) and 79 s (bands at 127 k-points) on 16 vCPUs (AMD EPYC).", "PBEsol+U DFPT Γ-point phonons, permittivity and Born charges with their ground state (26 atoms, 45 k-points, further k-points of its own for the field's response, spin-polarised): 6.7 min on 16 vCPUs (AMD EPYC).", "Together these used 29 vCPU-hours."]}}